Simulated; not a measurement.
{"property": "capture of carriers at a defect's level", "host": "wurtzite ZnO", "formula": "ZnO", "space_group": "P6_3mc", "defect": "Ag on a site of Zn next to S on a site of O", "symbol": "Ag_Zn–S_O", "level": "(+3/+2)", "method": "Every value is calculated by DFT, and not measured, in our plane-wave PAW DFT code. Each is under its method's name: the screened hybrid HSE06; DD-r²SCAN, which is r²SCAN with a share of 1/ε∞ = 0.229 of unscreened exact exchange; the middle-range hybrid HISS; or plain r²SCAN, whose gap is too narrow. The cell has 140 sites, on r²SCAN's lattice, with one mean-value k-point and smooth cutoffs centred on 510 eV (HSE06 and HISS) and 540 eV (DD-r²SCAN and r²SCAN). Each charge's start came from a search of many sites, shapes and spins in r²SCAN and HSE06, on an earlier build. HSE06 relaxed those starts. To find two states that a downhill path joins, one charge's structure is then given the other charge and relaxed. Each method relaxed both states at those spins, and followed each along the line through the minima, with closed shells kept unpolarised. Lower electronic states were searched for at both minima's structures, and not at the other points. The points take a looser SCF tolerance than the default, which moved a test's energy by under 0.2 meV. Where the carrier leaves its orbital on the defect, the difference of the two curves is extended as a straight line. Levels have Kumagai and Oba's correction (Phys. Rev. B 89, 195205), and count from that method's own band edges. The ions beyond the cell are added, as a second vibration that a point charge displaces, to the relaxation energies, Huang–Rhys factors, light, barriers and cross-sections. Cross-sections follow Alkauskas, Yan and Van de Walle (Phys. Rev. B 90, 075202), on each method's anharmonic curves. All take HSE06's electron–phonon coupling with the bands within 26 meV of the edge, uncorrected for the cell's charge, and a point charge's Sommerfeld factor at HSE06's harmonic mean mass. That analysis is by our own code. There is no spin–orbit coupling, dispersion term, vibrational entropy or narrowing of the gap by vibrations.", "lab_check": {"result": "This kind missed most of the marks that were set before it was compared with measurements. Only its levels passed. The figures are HSE06's, mostly for Si, Ge and GaN, and no gate oxide or silicon nitride was checked.", "levels": "Passed in HSE06 and DD-r²SCAN, and missed in the other two. 55 of 57 were found, and missed by 0.13 eV on average (10% of the gap), and by up to 0.67. DD-r²SCAN's missed by 0.13, HISS's by 0.18 and r²SCAN's by 0.28. Differences within a host missed by 0.14 eV, which is 90% of their mean size, though those over 0.2 eV had the right sign in 93% of pairs. The only three in oxides (Ga₂O₃ and ZnO) were all about 0.4 eV too shallow (34 to 71% of their depth). HSE06's gaps of GaN and AlN are 8% too narrow, and the other hybrids' 5 to 16% too wide. Oxides' gaps may be further off.", "relaxation_energies": "Missed. 20 were too large by 0.17 eV on average (53% of the measured mean), as an offset and not a factor, and the other hybrids' were larger still. In GaN about 0.07 eV of that comes from how the measured ones are defined. Changes within a host were good to 28%, and those over 0.1 eV had the right sign in 96% of pairs. Ten phonon energies were 37% too low, largely as they leave out the ions beyond the cell.", "light": "Missed. All 16 energies were too low, by 0.45 eV on average (17%; DD-r²SCAN's missed by 12% and HISS's by 11%) and by up to 1.3 in ZnO, though changes over 0.2 eV within a host all had the right sign. Ten widths in GaN were within 11% on average, but their order was unreliable.", "cross_sections": "Missed badly. 30 of 44 got a value. The 16 that release under three times their relaxation energy were off by a median factor of 10, and by up to 10⁵. The other 14 were off by a median factor of about 6,000, and by up to 10¹⁰ or more, nearly all too low, as were all 7 at attractive centres.", "barriers": "Missed. The cross-sections' own had a value for only 11, which missed by 0.02 eV on average, or as much as their size. Of the 16 classical barriers on the curves, 8 were under 0.1 eV, and the rest were 0.12 to 2.3 eV. So a high barrier or a small cross-section here doesn't show that the real capture is slow."}, "known_error": "A random sample, of 69 levels of 25 defects, was repeated in HSE06 in a cell about twice as large, at one k-point. In gaps over 2 eV the levels moved by 0.3% of the gap on average, the relaxation energies by 1.5% of their mean and the barriers by 5% of theirs. In narrower gaps those were 1.3%, 7% and 27%, the last mostly in a few cases. Cross-sections typically moved under twofold, but at worst by over 10⁵ (in Ge). By the later, fuller set of those repeats, about one in nine distances between the minima, and one in seven Huang–Rhys factors, moved by 10% or more. Searching 26 crossings in all coordinates changed their barriers by about 20% of their mean, and lowered 5 by over 0.1 eV. In a small cell, VASP's HSE06 repeated 172 sums of the two relaxation energies to 0.3% of their mean in the wider gaps, and to 0.5% in the narrower. In one more it ended in another electronic state, and was 55% higher. A barrier that rests on an extended curve is rough. Searching 61 defects again, with three times the random moves, found a lower state at 7 of their 183 stable charges (4%).", "definitions": "Q is the mass-weighted distance along the straight line from the higher charge's minimum (x = 0) to the lower's (x = 1). A charge's relaxation energy is its energy at the other's structure above its own minimum. Its phonon energy is from the cell's curvature along Q about that minimum, and its Huang–Rhys factor counts the phonons in its relaxation. A barrier on the curves is the least classical energy at which the two states meet, with the carrier at its band's edge. Tunnelling or a crossing off the line can make a real activation energy far lower, and a repulsive centre's field adds to it. Marcus's is (released − λ)²/4λ, for the mean relaxation energy λ, where the two are within twofold. A capture is inverted if it releases more than the final charge's relaxation energy. Light's energies are vertical ones, between the level and that band's edge. They're given where they lie in the gap and both charges keep the carrier on the defect, and don't show that it glows. A width is at half height, for a Gaussian. It takes one vibration along the line for all those in the cell, and so is narrower than they would give wherever soft and stiff ones both take part. A cross-section is for direct capture by many phonons alone, into one final structure, and is the coefficient over √(3kT/m), with the density-of-states mass. It leaves out capture through excited or hydrogen-like states, other vibrations, Auger capture and light, so a real one can be far larger. The carrier is taken to be in its band, though many oxides trap holes by themselves. A host's atom between the sites, with an empty site beside it, has sometimes just swung aside by about 1 Å, with its bonds whole. A small v is a vacancy.", "notes_with_values_in_HSE06_unless_they_name_another_method": ["Some of these results are doubtful; see the notes after them."], "band_gap_eV": {"HSE06": 2.54, "DD-r²SCAN": 3.35, "HISS": 3.46, "r²SCAN": 1.26}, "level_above_valence_band_eV": {"HSE06": -0.01, "DD-r²SCAN": 0.3, "HISS": 0.24, "r²SCAN": -0.63}, "distance_between_the_minima_u½Å": {"HSE06": 3.4, "DD-r²SCAN": 3.51, "HISS": 3.48, "r²SCAN": 2.74}, "longest_move_of_an_atom_Å": {"HSE06": 0.27, "DD-r²SCAN": 0.29, "HISS": 0.3, "r²SCAN": 0.21}, "part_of_each_relaxation_energy_from_ions_beyond_the_cell_eV": 0.21, "states": [{"charge": 3, "net_spin_μB": 0, "structure_in_HSE06": "One S lies between the sites, with 1 O at 1.58 Å, 1 Ag at 2.26 Å and 2 Zn at 2.57 to 2.61 Å. One Ag lies between the sites, with 2 O at 1.95 Å, 1 S at 2.26 Å and 1 Zn at 2.56 Å. A 4-fold site of Zn is empty, 1.17 Å from the S and 1.13 Å from the Ag. A 4-fold site of O is empty, 1.19 Å from the S and 2.79 Å from the Ag. The two empty sites are 1.97 Å apart. Those two atoms are 2.26 Å apart. Of the host's other atoms, these have drawn apart: Zn–O from 1.97 to 2.96 Å.", "relaxation_energy_eV": {"HSE06": 0.67, "DD-r²SCAN": 0.71, "HISS": 0.78, "r²SCAN": 0.42}, "phonon_energy_meV": {"HSE06": 19, "DD-r²SCAN": 19, "HISS": 20, "r²SCAN": 18}, "Huang_Rhys_factor": {"HSE06": 27.0, "DD-r²SCAN": 29.0, "HISS": 31.0, "r²SCAN": 15.0}}, {"charge": 2, "net_spin_μB": 1, "structure_in_HSE06": "One S lies between the sites, with 1 O at 1.62 Å, 1 Ag at 2.32 Å and 2 Zn at 2.39 to 2.40 Å. One Ag lies 0.99 Å from a 4-fold site of Zn, with 2 O at 2.02 Å, 1 S at 2.32 Å and 2 Zn at 2.59 to 2.76 Å. A 4-fold site of O is empty, 1.00 Å from the S and 2.61 Å from the Ag. Those two atoms are 2.32 Å apart. Of the host's other atoms, these have drawn apart: Zn–O from 1.97 to 3.07 Å.", "relaxation_energy_eV": {"HSE06": 0.81, "DD-r²SCAN": 0.87, "HISS": 0.94, "r²SCAN": 0.58}, "phonon_energy_meV": {"HSE06": 21, "DD-r²SCAN": 22, "HISS": 23, "r²SCAN": 20}, "Huang_Rhys_factor": {"HSE06": 32.0, "DD-r²SCAN": 34.0, "HISS": 35.0, "r²SCAN": 22.0}}], "electron_capture": {"reaction": "Ag_Zn–S_O(+3) + e⁻ → Ag_Zn–S_O(+2)", "centre": "attractive", "energy_released_eV": {"HSE06": 2.56, "DD-r²SCAN": 3.05, "HISS": 3.22, "r²SCAN": 1.89}, "barrier_rests_on_an_extended_curve_in": "DD-r²SCAN, HISS and r²SCAN", "Marcus's_barrier_eV": {"HSE06": 1.11, "DD-r²SCAN": 1.61, "HISS": 1.62, "r²SCAN": 0.96}, "emitted_light_eV": {"HSE06": 1.74, "DD-r²SCAN": 2.18, "HISS": 2.28}, "its_width_at_0_K_eV": {"HSE06": 0.4, "DD-r²SCAN": 0.41, "HISS": 0.42}, "doubts_on_the_cross_section": "In HSE06 the capture releases over three times its relaxation energy, where one vibration gives far too little, and other routes usually take over. An attractive centre often captures much faster through its hydrogen-like states.", "direct_multiphonon_cross_section_at_300_K_cm²": {"HSE06": 7.7e-23, "DD-r²SCAN": "under 1e-24", "HISS": "under 1e-24", "r²SCAN": 4.4e-20}, "in_HSE06": {"coupling_eV_per_u½Å": 0.016, "coupling_taken_at": "Ag_Zn–S_O(+2)", "Sommerfeld_factor_at_300_K": 27.0, "coefficient_at_300_K_cm³_per_s": 1.8e-15, "cross_section_cm²": {"150 K": "under 1e-24", "450 K": 3.8e-21}, "its_activation_energy_near_300_K_eV": 0.24}}, "hole_capture": {"reaction": "Ag_Zn–S_O(+2) + h⁺ → Ag_Zn–S_O(+3)", "centre": "repulsive", "energy_released_eV": {"HSE06": -0.01, "DD-r²SCAN": 0.3, "HISS": 0.24, "r²SCAN": -0.63}, "barrier_on_the_curves_eV": {"DD-r²SCAN": 0.07}, "Marcus's_barrier_eV": {"HSE06": 0.19, "DD-r²SCAN": 0.08, "HISS": 0.11, "r²SCAN": 0.64}, "absorbed_light_that_frees_the_carrier_eV": {"HSE06": 0.8, "DD-r²SCAN": 1.17, "HISS": 1.18}, "doubts_on_the_cross_section": "A point charge overstates the repulsion of so heavy or weakly screened a carrier.", "direct_multiphonon_cross_section_at_300_K_cm²": {"HSE06": 3e-24, "DD-r²SCAN": 7.3e-22, "HISS": 1.5e-22}, "its_range_among_the_hybrids_in_decades": 2.4, "in_HSE06": {"coupling_eV_per_u½Å": 0.0065, "coupling_taken_at": "Ag_Zn–S_O(+3)", "Sommerfeld_factor_at_300_K": 7.1e-06, "coefficient_at_300_K_cm³_per_s": 2.7e-17, "cross_section_cm²": {"150 K": "under 1e-24", "450 K": 1.3e-22}, "its_activation_energy_near_300_K_eV": 0.27}}, "agreement_between_methods": {"the_level_lies": {"outside the gap": "HSE06 and r²SCAN", "in the gap's lower half": "DD-r²SCAN and HISS"}, "the_lower_barrier_on_the_curves_is": {"the hole's": "HSE06, DD-r²SCAN and HISS", "neither, within 0.05 eV or both too high": "r²SCAN"}, "the_electron's_capture_is": {"inverted": "HSE06, DD-r²SCAN, HISS and r²SCAN"}, "the_hole's_capture_is": {"not inverted": "HSE06, DD-r²SCAN, HISS and r²SCAN"}, "range_of_λ_among_the_hybrids_as_percent_of_its_mean": 15}, "atoms_in_HSE06": {"orbital_that_takes_the_carrier": "By Löwdin's projections at x = 0.5 and one k-point, which can make like atoms differ, it has 30% on S1 (mostly p), 23% on Ag1 (mostly d), 12% on O2 (mostly p), 11% on O3 (mostly p) and 6% on O1 (mostly p), and 2% on the half of the atoms that is furthest from the defect.", "bonds_and_near_distances_that_change_most_Å_from_+3_to_+2": ["O4–Ag1 2.610 → 2.940", "Zn2–S1 2.611 → 2.403", "Zn1–S1 2.572 → 2.388", "O2–Ag1 1.952 → 2.024", "O3–Ag1 1.953 → 2.024", "Zn4–O4 2.064 → 1.994"], "columns": "atom | place at x = 0, in Å from the defect's middle | move to x = 1, in Å | moments at x = 0 and 1, in μB | Bader charges likewise", "nearest_atoms": ["S1 | 0.63 0.28 -0.44 | 0.02 0.24 -0.13 | 0.00 0.27 | 0.54 0.28", "Ag1 | -0.72 -1.04 0.79 | 0.04 0.15 -0.08 | 0.00 0.30 | 0.86 0.70", "O1 | 1.68 -0.87 -0.76 | -0.03 0.12 -0.01 | 0.00 0.06 | -1.26 -1.24", "O2 | 0.04 -0.55 2.52 | -0.01 0.00 0.05 | 0.00 0.11 | -1.13 -1.20", "O3 | -1.85 -1.64 -0.69 | -0.06 -0.03 -0.01 | 0.00 0.11 | -1.13 -1.19", "Zn1 | 1.93 2.37 0.30 | 0.00 -0.02 -0.03 | 0.00 0.02 | 1.26 1.24", "Zn2 | 0.03 1.23 -2.80 | 0.02 0.01 0.02 | 0.00 0.02 | 1.26 1.25", "Zn3 | -1.93 2.46 0.28 | 0.02 -0.05 0.01 | 0.00 0.00 | 1.26 1.26", "O4 | -1.53 -3.20 2.02 | -0.04 -0.13 0.08 | 0.00 0.02 | -1.27 -1.29"]}, "curves_in_HSE06": {"columns": "x | Q in u½Å | the cell's energy in eV above its own minimum, of Ag_Zn–S_O(+3) | of Ag_Zn–S_O(+2). Brackets mark a point that the curve leaves out, as one charge's electrons are changing their state there or before it, and a dash one that wasn't obtained.", "points": ["-2.01 | -6.85 | 2.672 | –", "-1.56 | -5.29 | 1.443 | (3.681)", "-1.06 | -3.62 | 0.624 | 2.516", "-0.54 | -1.83 | 0.150 | 1.414", "0.00 | 0.00 | 0.000 | 0.606", "0.25 | 0.85 | 0.031 | 0.343", "0.50 | 1.70 | 0.120 | 0.153", "0.75 | 2.55 | 0.266 | 0.039", "1.00 | 3.40 | 0.464 | 0.000", "1.48 | 5.02 | 0.971 | 0.143", "1.98 | 6.72 | (1.614) | 0.604", "2.48 | 8.44 | (2.397) | 1.400", "3.02 | 10.27 | – | 2.587"]}, "host_crystal": {"primitive_cell_Å": ["3.2354 0.0000 0.0000", "-1.6177 2.8020 0.0000", "0.0000 0.0000 5.2115"], "supercell_matrix": [[2, 4, -1], [1, -3, -1], [-4, -3, -1]], "nearest_image_Å": 12.4, "means_over_directions_in_r²SCAN": {"optical_permittivity": 4.36, "static_permittivity": 9.08, "mean_longitudinal_optical_phonon_meV": 70}, "masses_of_one_band_and_valley_in_HSE06": {"electron": {"density_of_states": 0.25, "harmonic_mean": 0.25}, "hole": {"density_of_states": 1.7, "harmonic_mean": 0.7}}}, "notes_on_the_results": {"notes_with_values_in_HSE06_unless_they_name_another_method": ["This Ag_Zn–S_O(+3) lies 1.36 eV above the lowest that was found at that charge, and so is metastable. The level between the two charges' lowest states is at 1.35 eV from the valence band's edge.", "In Ag_Zn–S_O(+3), S has left its site.", "In Ag_Zn–S_O(+3), Ag has left its site.", "Ag_Zn–S_O(+2) is never the lowest charge (a negative U), by at least 0.60 eV: +3 and 0 are equal at 0.74 eV from the valence band's edge.", "In HSE06 and r²SCAN the level lies outside the gap, so one of the two charges would give up its carrier to a band."]}, "run_times": ["HSE06 relaxation and search for lower electronic states in our DFT code, 4 runs (140 atoms): 22 to 32 s each on one H100.", "HSE06 in our DFT code: both charges' relaxations, the points of both curves, and the searches for lower electronic states (140 atoms): 181 s on one H100.", "HSE06 relaxation of the perfect supercell, and band edges in the primitive cell, in our DFT code (140 atoms): 13 s on one H200.", "HSE06 electron–phonon couplings with the band edges in our DFT code (140 atoms): 96 s on one H100.", "DD-r²SCAN in our DFT code: both charges' relaxations, the points of both curves, and the searches for lower electronic states (140 atoms): 213 s on one H100.", "DD-r²SCAN relaxation of the perfect supercell, and band edges in the primitive cell, in our DFT code (140 atoms): 17 s on one H200.", "HISS in our DFT code: both charges' relaxations, the points of both curves, and the searches for lower electronic states (140 atoms): 287 s on one H100.", "HISS relaxation of the perfect supercell, and band edges in the primitive cell, in our DFT code (140 atoms): 26 s on one H200.", "r²SCAN in our DFT code: both charges' relaxations, the points of both curves, and the searches for lower electronic states (140 atoms): 855 s on 32 vCPUs (Intel Xeon 6975P-C).", "r²SCAN relaxation of the perfect supercell, and band edges in the primitive cell, in our DFT code (140 atoms): 12 s on 32 vCPUs (AMD EPYC)."]}